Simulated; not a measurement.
{"film": "amorphous In₂O₃", "defect": "an oxygen vacancy", "method": "Plane-wave PAW DFT in VASP 6.6.1, with the potentials In_d, Ga_d_GW, Zn, O and H, at 450 eV, in a periodic amorphous cell of about 72 metal atoms, made self-consistent at the one k-point (¼, ¼, ¼). Each run begins with a rough one in PBEsol, which in a charged cell gives a BRMIX warning, as it starts from neutral atoms. Every run is a single point at a structure that r²SCAN relaxed in our DFT code, in a cell that a learned potential had quenched. A defect's structure is a minimum from a search about one site. It needn't be the lowest there, nor its charge the stable one. The cell has one defect for about 100 O, and a uniform background cancels any charge. Its O are matched to the perfect film's by the least movement, which also names any vacant site, and a distance from the defect is from the nearest of that site and its H. r²SCAN and LAK are meta-GGAs, and HSE06 is a screened hybrid. A quadrupole coupling, as NMR sees it, is C_Q = eQV_zz/h, where V_zz is the largest principal value in size of the electric field gradient at the nucleus, with the atoms at rest and no spin. η is that tensor's asymmetry, from 0 to 1, and near 1 the sign of C_Q means little. Q is 2.85783 for ²H, −25.58 for ¹⁷O, 772 for ¹¹⁵In, 107 for ⁷¹Ga and 122 for ⁶⁷Zn, in mb (Pyykkö, Mol. Phys. 116, 1328, 2018), the last good to 8%. The cores are frozen, so their polarisation is left out. The atoms described are any H, any hydroxyl's O, the nearest metal to any H on metal and, where electrons are trapped, the nearby metal or pair of metals whose spheres gain most s electrons in r²SCAN. Beside an H, those must also match the metals that hold the electrons in our DFT code. If that leaves no O or no metal, the most changed one is added, which is that within 4 Å whose 1s level the defect moves most, up or down. In, Ga and Zn count as bonded to O within 2.65, 2.35 and 2.5 Å, and to H within 2.45, 2.2 and 2.25, and H to O within 1.3.", "film's_making": "The film is modelled by 7 cubic, periodic and stoichiometric cells of 180 atoms, with no surface and no hydrogen of their own. A learned potential cooled each from a melt, at 30 K/ps from 1,900 to 700 K, at no pressure. Most compositions were cooled more slowly, but those like this one then tend to crystallise. 5 more of this film's cells were dropped for beginning to crystallise. r²SCAN relaxed the cells to zero pressure, though a cube keeps a shear stress of about 1 GPa, and aged them: it put a vacancy (neutral, and +2) or a proton at each O, or a hydride beside each metal atom, relaxed, undid that and relaxed again, and kept any form that was over 0.04 eV lower with no O–O or metal–metal bond. A wider search can still find lower ones. A sputtered or ALD film isn't made so, and its structure may differ.", "known_errors": "Against PySCF's r²SCAN with all electrons in 11 small molecules, the gradients at In, Ga and Zn were on average 10 to 12% too small with the usual potentials, and 2 to 4% with semicore ones, which free the next s and p shells. With either they were about 4% too small at O, and 3% too large at H. In four cells of amorphous InGaZnO₄, semicore potentials raised In's by 10%, Ga's by 9% and Zn's by 4%. No value here is corrected for that. In five defects' cells with the usual potentials, a cutoff of 600 eV or four k-points moved an element's in r²SCAN by under 1% on average. No larger cell was tried, and no second code has repeated a film.", "lab_check": "Against seven measured couplings of Zn, Ga and O in crystalline oxides and hydroxides, r²SCAN's median miss was 20%, which misses our bar of 15%, LAK's 20% and HSE06's 18%. r²SCAN's were 20 to 26% too small at three Ga, 43% at the one Zn, and up to 17% too large at three O. With semicore potentials, which we tried afterwards, its median miss was 18%. We found none at In or H, or in a film.", "series": "Quadrupole couplings: oxygen vacancies in amorphous In₂O₃", "cell": {"name": "cell 7, site 78", "atoms_with_no_defect": "In72 O108", "side_Å": 13.59, "film's_density_g/cm³": 6.77}, "charge": "0", "metals_about_the_vacant_site_in_the_perfect_film": "In4", "atoms_within_4_Å_of_the_defect_or_described_below,_by_their_numbers_in_this_cell,_xyz_in_Å": "the vacant site: 0.00 0.00 0.00; In 3: 0.66 1.35 -0.81; In 68: 1.32 0.19 1.74; In 44: -0.80 -1.77 -1.14; O 96: 0.27 -0.30 -2.29; In 21: -2.06 -0.37 1.61; O 126: -0.58 -2.46 0.85; O 72: 0.31 2.51 1.01; O 153: -0.43 -0.07 2.85; O 119: -2.84 -0.97 -0.20; O 140: -2.74 1.63 0.93; O 159: 2.64 1.96 -0.73; O 160: 0.06 2.54 -2.42; O 108: 3.14 -0.84 1.67; O 133: -2.63 1.26 -2.41; In 19: -0.94 0.98 -3.54; O 74: 0.54 -3.56 -1.39; In 67: -3.80 0.93 -0.78", "about_this_form": ["In r²SCAN this form's highest filled level lies over the conduction edge or within 0.3 eV of it, so in a larger cell the band may take its electrons.", "The film doesn't go back once this defect is undone, so its changes include a lasting rearrangement."], "nuclei": [{"nucleus": "¹⁷O of atom 96", "is": "the most changed O within 4 Å", "neighbours_(and_how_many_O_each_metal_has)": "In at 2.15 Å (5 O), In at 2.16 Å (6 O), In at 2.25 Å (4 O), In at 2.34 Å (5 O)", "from_the_defect_Å": 2.33, "in_the_perfect_film": "In at 2.10 Å (6 O), In at 2.18 Å (5 O), In at 2.21 Å (5 O), In at 2.24 Å (6 O)", "moved_from_there_Å": 0.53, "in_the_perfect_film_in_r²SCAN": {"C_Q_MHz": 2.36, "η": 0.69}, "C_Q_MHz": {"r²SCAN": -2.9, "LAK": -2.65, "HSE06": -3.02}, "η": {"r²SCAN": 0.25, "LAK": 0.19, "HSE06": 0.2}}, {"nucleus": "¹¹⁵In of atom 68", "is": "a metal with a share of the trapped electrons", "neighbours": "O at 2.09, 2.09, 2.14 and 2.63 Å; nearest metal In at 2.88 Å", "from_the_defect_Å": 2.19, "in_the_perfect_film": "O at 2.14, 2.17, 2.18, 2.18, 2.20 and 2.38 Å; nearest metal In at 3.11 Å", "moved_from_there_Å": 0.41, "s_electrons_gained_in_r²SCAN": 0.13, "in_the_perfect_film_in_r²SCAN": {"C_Q_MHz": 137, "η": 0.71}, "C_Q_MHz": {"r²SCAN": 224, "LAK": 228, "HSE06": 236}, "η": {"r²SCAN": 0.75, "LAK": 0.65, "HSE06": 0.72}}, {"nucleus": "¹¹⁵In of atom 3", "is": "a metal with a share of the trapped electrons", "neighbours": "O at 2.08, 2.08, 2.19 and 2.25 Å; nearest metal In at 2.88 Å", "from_the_defect_Å": 1.7, "in_the_perfect_film": "O at 2.03, 2.07, 2.12, 2.16 and 2.21 Å; nearest metal In at 3.03 Å", "moved_from_there_Å": 0.98, "s_electrons_gained_in_r²SCAN": 0.07, "in_the_perfect_film_in_r²SCAN": {"C_Q_MHz": -194, "η": 0.42}, "C_Q_MHz": {"r²SCAN": -179, "LAK": -181, "HSE06": -188}, "η": {"r²SCAN": 0.9, "LAK": 0.92, "HSE06": 0.93}}], "other_atoms_within_4_Å": {"columns": "the atom (and its neighbours), its distance from the defect in Å, C_Q in MHz in the perfect film in r²SCAN, the same here in r²SCAN, LAK and HSE06, and η here in r²SCAN", "rows": ["In 44 (5 O, was 6 O) 2.25 -238 -255 -251 -269 0.46", "In 21 (5 O, was 6 O) 2.64 -282 -327 -325 -345 0.63", "O 126 (In3) 2.67 1.96 -2.94 -2.70 -3.05 0.27", "O 72 (In4) 2.72 3.41 4.09 3.81 4.37 0.95", "O 153 (In4) 2.88 -1.60 2.12 1.90 2.16 0.84", "O 119 (In4) 3.01 -1.29 2.18 2.08 2.21 0.47", "O 140 (In4) 3.33 2.36 1.76 1.67 1.82 0.43", "O 159 (In3) 3.37 -3.28 4.29 3.91 4.63 0.35", "O 160 (In3) 3.51 3.74 2.85 2.62 3.00 0.85", "O 108 (In4) 3.65 2.11 2.86 2.66 2.89 0.75", "O 133 (In3) 3.79 5.03 4.62 4.24 4.92 0.43", "In 19 (6 O) 3.80 -162 157 157 165 0.68", "O 74 (In4) 3.86 -2.72 2.77 2.58 2.95 0.95", "In 67 (5 O) 3.99 -168 -175 -174 -184 0.66"]}, "run_times": ["r²SCAN ground state, with core levels and field gradients, in VASP, 2 runs (179 to 180 atoms): 506 to 602 s each on 16 vCPUs (AMD EPYC, Intel Xeon).", "LAK ground state, with core levels and field gradients, in VASP (179 atoms): 505 s on 16 vCPUs (AMD EPYC).", "HSE06 ground state, with core levels and field gradients, in VASP (179 atoms): 3,494 s on 16 vCPUs (AMD EPYC)."]}